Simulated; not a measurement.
{"formula": "TiNbGeC", "space_group": "P-6m2", "property": "electric field gradients and quadrupole couplings", "method": {"name": "r²SCAN", "program": "dft", "known_error": "In our tests on 74 crystals, 83 quadrupole couplings of various elements lay typically 10% from the measured ones, and within 25% four times in five, though small ones can be far off."}, "notes": ["The gradients are for atoms at rest. Vzz is the tensor's principal value of largest size. A coupling is the size of eQVzz/h, for the isotope's tabulated quadrupole moment Q (Stone, IAEA, INDC(NDS)-0833, 2021). A site's number counts its element's sites in the structure's order."], "caution": "Some of these results are doubtful; see the notes after them.", "structure": {"cell": {"a": 3.126, "c": 13.029}, "sites": [["Ti", "2g", 0, 0, 0.3429], ["Nb", "2h", "1/3", "2/3", 0.1602], ["Ge", "1a", 0, 0, 0], ["Ge", "1d", "1/3", "2/3", 0.5], ["C", "2i", "2/3", "1/3", 0.2572]], "relaxed_in": "r²SCAN", "starting_structure": "a calculated one from the Open Quantum Materials Database"}, "values": {"sites": {"Ti": {"Vzz_1e21_V_per_m2": 0.93, "asymmetry": 0.0, "isotope": "49Ti", "quadrupole_coupling_size_MHz": 5.58, "highest_NQR_line_MHz": 1.2}, "Nb": {"Vzz_1e21_V_per_m2": 1.73, "asymmetry": 0.0, "Vzz_axis": "along c", "isotope": "93Nb", "quadrupole_coupling_size_MHz": 13.4, "highest_NQR_line_MHz": 2.23}, "Ge1": {"Vzz_1e21_V_per_m2": -17.5, "asymmetry": 0.0, "isotope": "73Ge", "quadrupole_coupling_size_MHz": 83.1, "highest_NQR_line_MHz": 13.9}, "Ge2": {"Vzz_1e21_V_per_m2": -20.2, "asymmetry": 0.0, "isotope": "73Ge", "quadrupole_coupling_size_MHz": 96.0, "highest_NQR_line_MHz": 16.0}, "C": {"Vzz_1e21_V_per_m2": 0.08, "asymmetry": 0.0}}}, "ground_state": {"method": "r²SCAN", "program": "dft", "energy_above_hull_meV_per_atom": 31, "magnetic_order": "none"}, "notes_on_the_results": {"notes": ["By Löwdin's projections, Nb's d orbitals hold 4.19 electrons, and dxy + dx²−y² − (dxz + dyz)/2 − dz² is −0.02, with z along the axis of Vzz. These counts move charge from anions to cations, so they compare only between sites with like neighbours, and to about 0.03 electron. A positive imbalance makes Vzz more positive, but uneven p orbitals, which aren't counted, often outweigh it.", "At Ti, Ge1, Ge2 and C, a coarser mesh of k-points may change the gradient by up to a quarter, or by 0.04 × 10²¹ V/m² where it is small."]}, "run_times": {"this_property": ["r²SCAN single point with electric field gradients (8 atoms, 4,732 k-points): 13 s on 16 vCPUs (AMD EPYC).", "r²SCAN single point with electric field gradients (8 atoms, 2,000 k-points): 25 s on 4 vCPUs (AMD EPYC).", "r²SCAN single point (8 atoms, 1,024 k-points): 33 s on 4 vCPUs (AMD EPYC).", "Together these used 7.3 vCPU-minutes."]}}